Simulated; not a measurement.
{"material": "amorphous SiO₂/largely crystalline HfO₂ with an oxide layer of 50% La and 50% Lu, at 3.6×10¹⁴ cations/cm²", "family": "thinner and thicker dipole layers between amorphous silica and largely crystalline hafnia", "design": {"dopant": "Lu", "codopant": "La", "share": 50, "cations": 4}, "added_cations_1e14_per_cm2": {"La": 1.81, "Lu": 1.81}, "method": "Learned potentials made this structure. NEP89 quenched the two films, and PET-MAD relaxed them, and then, with every mass set to 25 u, melted the middle of the stack at 5000 K, held it at 3200 K for 4.5 ps, cooled it to 1400 K in 9 ps and then to 100 K, and relaxed it. r²SCAN at 500 eV (PAW, Γ point, dipole correction) then relaxed it for up to 12 steps, towards 0.12 eV/Å. Atoms tagged 0 stayed where the potentials put them, and those tagged 2 moved as one body. The undoped stacks' and crystalline oxides' values were calculated beforehand in the DFT code, with the same PAW files. A threshold shift is the vacuum step of a blank, which is the same stack with a layer of HfO₂, less this stack's. The blank's layer has as many cations as this one. What HSE06 adds to the blank is taken from a blank with eight. No cell was tested for whether bonds still join the silica to the hafnia.", "check_against_measurements": "At this dose the method failed its check. With La, Al and Y, mean shifts from the blank were 0.165 V off, where predicting no shift gives 0.166, though the three came out in the measured order. From the stack with no layer, which wasn't the check's zero, they were 0.05 V off. The measured values were interpolated or scaled from other doses, and the other elements and quantities are unchecked at this one. Measured with La alone, in other stacks: −55 mV for each 10¹⁴/cm² (Suarez-Segovia et al., IEEE Electron Device Letters), and −0.35 V from a cap of unknown dose (Sato et al., VLSI Symposium 2008). No measured shift was compared for Lu.", "limits": "There is no silicon channel, gate metal or fixed charge, and the layer was put at the interface by hand. The potentials have no explicit long-range electrostatics. PET-MAD's energies favour large dipoles more than r²SCAN's do, so it probably exaggerates differences between layers. The slab's free faces can set its gap. The melt's height is fixed by an assumed volume for each oxide, which the added thickness mostly repeats.", "note": "This is one small glass. Its step scatters from glass to glass by 0.6 to 1.2 V, depending on the layer, so only the mean of many is a prediction. A state's shares are as the DFT code divides it among the atoms, and another division would give other shares.", "zero_of_the_shifts": "The blank only adds HfO₂ to HfO₂, which should shift nothing, yet its vacuum step lies 0.21 ± 0.05 V from that of the stack with no layer, for an unknown cause. So the zero of these shifts is unsure by about that much, and those from the blank were mostly more negative than the measured ones.", "threshold_shift_of_all_cells_V": {"mean": -0.319, "standard_error": 0.07, "cells": 128, "mean_from_the_stack_with_no_layer": -0.106}, "r2SCAN": {"vacuum_step_hafnia_less_silica_eV": -1.965, "slab_gap_eV": 3.579, "highest_filled_state_shares": {"Si": 0.04, "O": 0.93, "Hf": 0.0, "Lu": 0.0, "La": 0.02}, "lowest_empty_state_shares": {"Si": 0.0, "O": 0.4, "Hf": 0.59, "Lu": 0.0, "La": 0.0}, "threshold_shift_V": 0.221, "largest_force_left_eV_per_angstrom": 0.079, "dopants": {"La": {"effective_coordination_number": 4.55, "oxygen_bond_angstrom": 2.352, "share_of_its_oxygens_on_Si": 1.0, "share_of_its_oxygens_on_Hf": 0.14}, "Lu": {"effective_coordination_number": 5.38, "oxygen_bond_angstrom": 2.178, "share_of_its_oxygens_on_Si": 0.09, "share_of_its_oxygens_on_Hf": 1.0}}, "Si_O_Si_bridges": 39, "oxygens_on_one_Si": 18, "O_O_bonds": 0}, "structure_from_the_learned_potentials": {"cell_angstrom": [10.5, 10.5, 28.0], "elements": "Si O O O O O O Si O Si O O Si O Si Si O O O O O O O Si O Si Si Si O Si O O Si O Si O O O Si Si O O O O O O Si Si O O O O O O Si Si O O O O O Si Si O O O O Si O Si O Si O Hf Hf O Hf Hf Hf O O Hf Hf O O Hf Hf O Hf O O O O O O O Hf O Hf Hf O O O Hf O O O O O O Hf O O Hf O O O Hf O O O Hf O O O Hf O Hf O O O O O O O Hf Hf O Hf Hf O O O O O O Lu O Lu O La La O O", "tags": "0001010101010001011001101010100111000001011010011110001100101100101111101222212122212212112121222111122122112211111112222221122111212121122121111111111111", "positions_angstrom": [[4.192, 7.309, 6.342], [10.113, 2.678, 7.018], [5.676, 0.878, 5.22], [5.704, 5.249, 12.083], [7.445, 2.252, 6.725], [5.428, 8.384, 10.4], [2.158, 2.069, 6.496], [5.166, 9.186, 11.786], [2.629, 6.923, 6.114], [1.198, 1.999, 12.442], [1.363, 6.406, 8.442], [2.351, 7.851, 10.41], [7.486, 5.762, 8.676], [6.693, 7.176, 8.563], [5.198, 10.013, 6.039], [8.587, 0.265, 9.904], [8.448, 8.192, 6.475], [7.608, 5.091, 10.168], [1.934, 5.224, 10.557], [10.499, 6.681, 6.074], [5.989, 3.708, 5.352], [3.508, 2.938, 10.638], [9.77, 7.5, 11.45], [3.377, 1.341, 7.292], [9.153, 9.364, 13.17], [1.363, 6.176, 6.814], [8.437, 4.095, 14.175], [5.959, 2.256, 6.102], [5.079, 0.264, 11.41], [1.162, 3.162, 7.178], [6.44, 9.789, 7.06], [9.328, 1.47, 16.797], [2.491, 6.417, 9.658], [6.063, 1.586, 13.349], [8.837, 1.728, 7.322], [5.156, 6.067, 5.982], [8.263, 9.516, 8.878], [6.666, 4.734, 7.722], [5.213, 7.354, 9.18], [1.012, 3.145, 16.937], [4.788, 8.552, 5.436], [6.284, 2.858, 11.06], [4.172, 6.129, 9.705], [4.737, 2.256, 7.202], [7.556, 0.628, 11.11], [1.644, 3.34, 8.733], [6.424, 5.077, 6.128], [6.236, 1.375, 11.734], [5.817, 7.591, 17.212], [1.316, 3.596, 12.679], [8.583, 2.643, 14.815], [8.926, 6.031, 7.993], [8.643, 1.626, 8.93], [3.774, 10.405, 6.708], [6.826, 4.347, 11.458], [7.695, 9.152, 13.852], [4.245, 7.67, 7.939], [7.83, 5.786, 5.627], [9.849, 10.147, 10.713], [1.404, 4.589, 6.491], [1.162, 9.127, 12.354], [10.118, 9.009, 11.842], [8.938, 6.659, 6.482], [8.978, 0.225, 6.71], [0.86, 4.499, 19.215], [2.813, 1.052, 8.789], [2.067, 6.609, 12.755], [2.341, 2.272, 9.796], [1.201, 1.723, 10.828], [2.337, 8.027, 12.056], [3.798, 8.664, 12.463], [8.029, 9.513, 7.268], [3.936, 2.007, 15.621], [9.547, 1.602, 22.354], [4.299, 9.436, 21.253], [0.8, 7.997, 22.777], [6.048, 1.601, 22.354], [9.702, 0.826, 14.85], [9.547, 6.852, 22.353], [4.104, 4.649, 18.968], [2.549, 8.319, 20.96], [7.796, 9.439, 21.256], [2.548, 6.849, 22.35], [6.263, 2.446, 16.63], [0.794, 5.556, 22.719], [0.798, 4.185, 21.251], [7.546, 8.53, 17.318], [7.793, 5.558, 22.726], [2.523, 0.63, 18.75], [1.194, 2.026, 18.176], [7.799, 2.751, 22.78], [0.39, 7.238, 15.743], [6.048, 3.071, 20.964], [0.906, 9.799, 19.077], [7.799, 8.0, 22.78], [4.297, 7.997, 22.779], [7.796, 4.188, 21.254], [4.286, 1.767, 18.582], [9.149, 6.482, 15.46], [4.324, 8.839, 17.106], [4.298, 9.951, 15.234], [2.548, 3.069, 20.959], [4.296, 2.748, 22.778], [0.912, 8.532, 17.139], [7.793, 0.309, 22.728], [9.536, 0.35, 20.769], [6.162, 10.211, 16.989], [8.573, 6.718, 17.401], [0.8, 2.747, 22.778], [2.543, 0.345, 20.768], [9.681, 5.503, 18.682], [7.668, 10.496, 14.793], [0.73, 10.085, 15.284], [2.473, 0.65, 15.046], [4.315, 9.698, 19.002], [1.104, 2.216, 15.599], [7.739, 1.751, 18.728], [0.798, 9.435, 21.252], [9.546, 8.323, 20.965], [6.043, 0.348, 20.768], [0.794, 0.306, 22.721], [4.298, 4.186, 21.251], [2.544, 5.594, 20.767], [9.491, 9.248, 17.2], [7.837, 7.958, 14.996], [6.048, 6.849, 22.353], [6.042, 5.598, 20.767], [2.432, 5.704, 18.6], [2.505, 10.059, 17.056], [2.921, 7.414, 17.451], [4.298, 0.306, 22.724], [9.717, 5.136, 14.061], [6.049, 8.322, 20.965], [7.718, 4.821, 15.484], [9.535, 5.598, 20.767], [5.696, 0.989, 15.215], [6.076, 0.744, 18.742], [9.547, 3.073, 20.965], [2.548, 1.6, 22.351], [8.156, 3.077, 17.088], [4.297, 5.555, 22.723], [7.621, 9.567, 19.074], [8.082, 4.288, 18.792], [10.326, 1.428, 13.095], [2.29, 4.214, 17.036], [8.024, 4.112, 12.587], [4.368, 3.394, 17.266], [2.445, 1.245, 13.198], [9.504, 0.394, 18.596], [6.421, 8.961, 12.871], [10.487, 5.38, 11.749], [3.504, 4.544, 12.172], [10.119, 4.095, 17.006], [0.636, 6.977, 18.502]]}, "structure_after_r2SCAN": {"cell_angstrom": [10.5, 10.5, 28.0], "elements": "Si O O O O O O Si O Si O O Si O Si Si O O O O O O O Si O Si Si Si O Si O O Si O Si O O O Si Si O O O O O O Si Si O O O O O O Si Si O O O O O Si Si O O O O Si O Si O Si O Hf Hf O Hf Hf Hf O O Hf Hf O O Hf Hf O Hf O O O O O O O Hf O Hf Hf O O O Hf O O O O O O Hf O O Hf O O O Hf O O O Hf O O O Hf O Hf O O O O O O O Hf Hf O Hf Hf O O O O O O Lu O Lu O La La O O", "tags": "0001010101010001011001101010100111000001011010011110001100101100101111101222212122212212112121222111122122112211111112222221122111212121122121111111111111", "positions_angstrom": [[4.192, 7.309, 6.342], [10.113, 2.678, 7.018], [5.676, 0.878, 5.22], [5.563, 5.145, 12.04], [7.445, 2.252, 6.725], [5.432, 8.42, 10.356], [2.158, 2.069, 6.496], [5.189, 9.338, 11.66], [2.629, 6.923, 6.114], [1.022, 2.098, 12.279], [1.363, 6.406, 8.442], [2.408, 7.909, 10.394], [7.486, 5.762, 8.676], [6.693, 7.176, 8.563], [5.198, 10.013, 6.039], [8.647, 0.258, 9.88], [8.448, 8.192, 6.475], [7.62, 5.167, 10.181], [1.889, 5.331, 10.605], [10.499, 6.681, 6.074], [5.989, 3.708, 5.352], [3.44, 2.964, 10.674], [9.837, 7.498, 11.334], [3.377, 1.341, 7.292], [9.204, 9.359, 13.047], [1.363, 6.176, 6.814], [8.46, 4.291, 14.02], [5.959, 2.256, 6.102], [5.148, 0.388, 11.185], [1.162, 3.162, 7.178], [6.44, 9.789, 7.06], [9.632, 1.976, 16.646], [2.511, 6.461, 9.669], [6.132, 1.823, 13.1], [8.837, 1.728, 7.322], [5.156, 6.067, 5.982], [8.263, 9.516, 8.878], [6.666, 4.734, 7.722], [5.213, 7.354, 9.18], [1.211, 3.712, 16.682], [4.788, 8.552, 5.436], [6.378, 2.899, 10.752], [4.176, 6.137, 9.696], [4.737, 2.256, 7.202], [7.658, 0.659, 11.105], [1.644, 3.34, 8.733], [6.424, 5.077, 6.128], [6.304, 1.476, 11.518], [5.884, 8.046, 16.975], [0.932, 3.7, 12.43], [8.582, 2.831, 14.679], [8.926, 6.031, 7.993], [8.643, 1.626, 8.93], [3.774, 10.405, 6.708], [6.733, 4.356, 11.373], [7.725, 9.304, 13.67], [4.245, 7.67, 7.939], [7.83, 5.786, 5.627], [9.936, 10.13, 10.629], [1.404, 4.589, 6.491], [1.204, 9.104, 12.344], [10.199, 8.997, 11.76], [8.938, 6.659, 6.482], [8.978, 0.225, 6.71], [1.03, 5.028, 18.935], [2.813, 1.052, 8.789], [2.469, 6.716, 12.814], [2.332, 2.27, 9.785], [1.097, 1.714, 10.706], [2.463, 8.105, 12.04], [3.821, 8.954, 12.393], [8.029, 9.513, 7.268], [4.171, 2.57, 15.274], [9.697, 2.137, 22.074], [4.449, 9.97, 20.973], [0.95, 8.532, 22.497], [6.198, 2.135, 22.074], [9.683, 0.958, 14.838], [9.697, 7.386, 22.073], [4.247, 5.192, 18.691], [2.699, 8.854, 20.68], [7.947, 9.973, 20.976], [2.698, 7.383, 22.07], [6.411, 2.802, 16.565], [0.945, 6.091, 22.439], [0.948, 4.72, 20.971], [7.65, 8.888, 17.033], [7.943, 6.093, 22.446], [2.661, 1.161, 18.483], [1.459, 2.63, 17.925], [7.949, 3.286, 22.5], [0.45, 7.653, 15.469], [6.198, 3.606, 20.684], [1.03, 10.293, 18.763], [7.949, 8.535, 22.5], [4.447, 8.532, 22.499], [7.946, 4.723, 20.974], [4.405, 2.296, 18.314], [9.286, 6.747, 15.204], [4.455, 9.361, 16.838], [4.441, 10.465, 14.997], [2.698, 3.603, 20.679], [4.446, 3.282, 22.498], [1.06, 9.02, 16.769], [7.943, 0.844, 22.448], [9.686, 0.884, 20.489], [6.287, 10.652, 16.755], [8.694, 7.147, 17.152], [0.95, 3.282, 22.498], [2.693, 0.879, 20.488], [9.842, 6.006, 18.425], [7.701, 10.681, 14.573], [0.947, 10.493, 15.12], [2.62, 1.2, 14.864], [4.467, 10.226, 18.743], [1.396, 2.787, 15.37], [7.925, 2.179, 18.541], [0.948, 9.97, 20.972], [9.697, 8.858, 20.685], [6.193, 0.883, 20.488], [0.945, 0.841, 22.441], [4.448, 4.721, 20.971], [2.694, 6.129, 20.487], [9.532, 9.805, 16.692], [7.852, 8.149, 14.845], [6.198, 7.384, 22.073], [6.192, 6.132, 20.487], [2.576, 6.253, 18.32], [2.685, 10.6, 16.81], [2.997, 7.969, 17.135], [4.448, 0.841, 22.444], [9.67, 5.383, 13.763], [6.199, 8.857, 20.685], [7.808, 5.055, 15.353], [9.686, 6.133, 20.488], [5.864, 1.416, 15.0], [6.195, 1.269, 18.439], [9.698, 3.608, 20.685], [2.698, 2.134, 22.071], [8.327, 3.493, 16.934], [4.448, 6.09, 22.443], [7.798, 9.969, 18.788], [8.255, 4.758, 18.577], [10.269, 1.425, 13.038], [2.46, 4.819, 16.746], [7.944, 4.164, 12.483], [4.538, 3.926, 16.995], [2.416, 1.613, 13.002], [9.591, 0.753, 18.337], [6.443, 9.108, 12.729], [10.213, 5.305, 11.268], [3.314, 4.535, 12.314], [10.28, 4.632, 16.714], [0.744, 7.496, 18.203]]}, "run_times": ["melt and quench of 2 cells with the learned potential PET-MAD, 64 runs (154 atoms): 2,233 to 4,545 s each on 4 vCPUs (AMD EPYC, Intel Xeon).", "r²SCAN relaxation, 128 runs (154 atoms): 103 to 852 s each on 16 vCPUs (AMD EPYC, Intel Xeon).", "HSE06 single point, 4 runs (154 atoms): 422 to 694 s each on 16 vCPUs (AMD EPYC)."]}